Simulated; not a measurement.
{"formula": "FeS2", "space_group": "Pa-3", "property": "the elastic constants, and the bulk, shear and Young's moduli", "method": {"name": "small strains, starting from the crystal as relaxed in PBEsol", "program": "our DFT code", "run_in": "PBEsol", "as_run": ["Our DFT code strained the relaxed crystal, in PBEsol."], "in_general": "The cell is strained slightly along each independent direction, its atoms are relaxed, and the elastic constants are read from the stresses, in the ground state's own method and magnetic order. The moduli are Hill's means for a dense polycrystal at 0 K. They say how a perfect crystal gives at first, and nothing of when it yields or breaks. Our DFT code, VASP or ABINIT gives the forces and stresses, and our own scripts fit the constants to them. Outside our DFT code they also relax the atoms, and they correct VASP's stress for its cutoff."}, "notes": ["Our DFT code strained the relaxed crystal, in PBEsol."], "values": {"bulk_modulus_in_GPa": 183, "shear_modulus_in_GPa": 153, "Young's_modulus_in_GPa": 360}, "structure": {"cell": {"a": 5.323}, "sites": [["Fe", "4a", 0, 0, 0], ["S", "8c", 0.3817, 0.3817, 0.3817]], "relaxed_in": "PBEsol", "starting_structure": "a measured one from the Crystallography Open Database"}, "notes_on_the_results": {"notes": ["Elastic constants in GPa (atoms relaxed under strains of about 1%): C₁₁ = 458, C₁₂ = 45.8, C₄₄ = 125.", "A polycrystal, by Hill's mean: bulk modulus 183 GPa, shear modulus 153 GPa, Young's modulus 360 GPa, Poisson's ratio 0.17."]}, "run_times": {"this_calculation": ["Our DFT code, PBEsol relaxation in a fixed cell for the elastic constants, 2 runs (12 atoms, 13×13×13 k-mesh, 4 steps): 45 to 56 s each on 16 vCPUs (AMD EPYC)."]}}